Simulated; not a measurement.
{"material": "TaB₂ on InAlAs₂(001)", "family": "semiconductors under one contact", "design": {"semiconductor": "InAlAs2", "face": "(001)", "contact": "TaB2"}, "name": "TaB₂ on InAlAs₂(001)", "semiconductor": "InAlAs2", "semiconductor_face": "(001)", "contact": "TaB2", "contact_structure": "AlB₂ type", "contact_space_group": "P6/mmm", "spin": "none, so any magnetic order is left out", "terminating_element": null, "segregated_element": null, "method": "Periodic cells of alternating semiconductor and contact, each with two interfaces and its own orientation of the contact, which takes the strain. The learned potential PET-MAD chose each cell's endings and arrangement. Our DFT code then relaxed all but the semiconductor's middle in r²SCAN (PAW, 480 eV). A barrier joins r²SCAN's Fermi level to the bulk's HSE06 band edges through the electrostatic potential in that middle, with spin–orbit coupling in the valence edge. It and the interface energy are means of the cell's two interfaces. The interface energy is against the bulk semiconductor and the strained contact, whose strain energy is the learned potential's, at the chemical potentials given, which are in the middle of any range that is left free, and against the pure element for any added atoms. That with no reservoir has each cell at the potentials that favour it least, of those that the two crystals allow with the difference between the two mixed elements held as given. A relaxation has settled once its forces are under 0.12 eV/Å and the next step promises under 0.03 eV, or once they are under 0.35 eV/Å and two steps have gained under 0.03 eV.", "check_against_measurements": {"summary": "The calculated electron barriers were compared with 84 published values, for cleanly laid metals and a few silicides on 16 semiconductors, and their difference between two semiconductors under one contact was 0.42 eV off (root mean square), or 0.38 eV without two partly finished cases. Diamond, SiC, GaN and ZnO were then set aside, as their barriers had been 0.6 to 1.2 eV off in separate checks of changing the contact, and on the other eleven it was 0.30 eV off, against 0.58 eV for predicting none, with barriers that were 0.16 eV too low on average, and nearly 0.4 eV on ZnS, ZnTe and CdTe. The difference between two contacts on one III–V crystal was worse than predicting none, and so was that between two nitrides or other such compounds on Si or Ge. On Ge, counting a later comparison, six of the seven contacts that were calculated under 0.35 eV measure 0.49 to 0.60. The ordered alloys, InAs, GaSb, AlSb, AlP, BP, BAs, BeTe, CdSe, the polar faces of CdS, compound contacts on any of these but Si and Ge, hole barriers, interface energies and the effect of changing the face are unchecked.", "properties": {"electron barrier": {"bar": "missed, with an error in a change of 0.42 eV, against a bar of 0.40 and 1.50 for predicting no change, once two partly finished cases are counted", "least_change_taken_as_resolved": "0.45 eV"}}, "failed": {"a barrier's change between two contacts on one III–V crystal": "an error in a change of 0.22 eV, against a bar of 0.40 and 0.17 for predicting no change", "a barrier's change between two nitrides or other such compounds on Si or Ge": "an error in a change of 0.36 eV, against a bar of 0.40 and 0.26 for predicting no change"}}, "notes": ["arsenic's chemical potential is against its layers as r²SCAN relaxed them, which lie much further apart than in grey arsenic", "every interface is clean and at 0 K; the search lets the outer 3 to 4 Å of each crystal mix, which for a reactive metal can take up most or all of the contact, as that may be only 11 Å thick", "the search is short and can miss the lowest arrangement, and the barriers have no image lowering or band bending", "the k-mesh is shifted to leave out the zone's centre, so states at a band's very edge aren't sampled; a negative barrier means that the Fermi level lies in the band, and its size is rough", "VASP supplied the band edges' small steps from the k-mesh to the true extrema, and the spin–orbit shift", "the two mixed elements' chemical potentials differ as the energies of formation of InAs and AlAs do, or as nearly as the contact allows", "InAlAs₂ is an ordered crystal, which stands for the alloy with equal parts"], "caution": "Some of these results are doubtful; see the notes after them.", "electron_barrier_eV": 0.51, "hole_barrier_eV": 0.85, "hse06_band_gap_eV": 1.36, "interface_energy_J_per_m2": 1.37, "interface_energy_with_no_reservoir_J_per_m2": 2.1, "values_are": "means over the cells", "cells_without_a_result": 0, "barrier_standard_error_eV": 0.11, "barrier_standard_error_is": "from the difference between a cell's two interfaces", "chemical_potentials_against_the_elements_eV": {"In": -0.37, "Al": -0.85, "As": -0.37, "Ta": -1.02, "B": -0.51}, "cells": [{"contact_face": "(10-10)", "contact_strains_percent": [4.1, -2.6], "area_angstrom2": 103.6, "formula": "Al24As56B100In26Ta60", "electron_barrier_eV": 0.63, "hole_barrier_eV": 0.73, "interface_energy_J_per_m2": 1.36, "rough_electron_barriers_at_the_semiconductors_upper_and_lower_faces_from_the_field_in_its_middle_eV": [0.5, 0.76], "k_mesh": [4, 2, 1], "largest_force_eV_per_angstrom": 0.114, "relaxation_settled": true, "thickest_mixed_layer_angstrom": 0.0, "contact_atoms": 160, "contact_atoms_over_3.6_angstrom_from_the_semiconductors": 114, "structure_from_the_learned_potential": {"lattice_angstrom": [[4.156, 8.311, 0.0], [-8.311, 8.311, 0.0], [1.986, -1.198, 40.737]], "species": ["Ta", "Ta", "Ta", "Ta", "Ta", "Ta", "Ta", "Ta", "Ta", "Ta", "B", "B", "B", "B", "B", "B", "B", "B", "B", "B", "B", "B", "B", "B", "B", "B", "B", "B", "B", "B", "Ta", "Ta", "Ta", "Ta", "Ta", "Ta", "Ta", "Ta", "Ta", "Ta", "As", "As", "As", "As", "As", "As", "As", "In", "In", "In", "In", "In", "In", "In", "As", "As", "As", "As", "As", "As", "Al", "Al", "Al", "Al", "Al", "Al", "As", "As", "As", "As", "As", "As", "In", "In", "In", "In", "In", "In", "As", "As", "As", "As", "As", "As", "Al", "Al", "Al", "Al", "Al", "Al", "As", "As", "As", "As", "As", "As", "In", "In", "In", "In", "In", "In", "As", "As", "As", "As", "As", "As", "Al", "Al", "Al", "Al", "Al", "Al", "As", "As", "As", "As", "As", "As", "In", "In", "In", "In", "In", "In", "As", "As", "As", "As", "As", "As", "Al", "Al", "Al", "Al", "Al", "In", "As", "As", "As", "Al", "As", "As", "As", "As", "Ta", "Ta", "Ta", "Ta", "Ta", "Ta", "Ta", "Ta", "Ta", "Ta", "B", "B", "B", "B", "B", "B", "B", "B", "B", "B", "B", "B", "B", "B", "B", "B", "B", "B", "B", "B", "Ta", "Ta", "Ta", "Ta", "Ta", "Ta", "Ta", "Ta", "Ta", "Ta", "B", "B", "B", "B", "B", "B", "B", "B", "B", "B", "B", "B", "B", "B", "B", "B", "B", "B", "B", "B", "Ta", "Ta", "Ta", "Ta", "Ta", "Ta", "Ta", "Ta", "Ta", "Ta", "B", "B", "B", "B", "B", "B", "B", "B", "B", "B", "B", "B", "B", "B", "B", "B", "B", "B", "B", "B", "Ta", "Ta", "Ta", "Ta", "Ta", "Ta", "Ta", "Ta", "Ta", "Ta", "B", "B", "B", "B", "B", "B", "B", "B", "B", "B", "B", "B", "B", "B", "B", "B", "B", "B", "B", "B"], "cartesian_positions_angstrom": [[0.316, 2.522, -16.409], [-0.518, 5.85, -16.406], [-5.082, 11.689, -16.403], [-4.258, 8.348, -16.396], [-7.168, 7.523, -16.396], [-3.429, 5.001, -16.392], [1.558, 10.007, -16.399], [-1.351, 9.181, -16.389], [2.393, 6.686, -16.399], [-2.178, 12.495, -16.383], [-6.125, 9.614, -15.484], [-2.388, 7.089, -15.48], [0.514, 7.934, -15.489], [3.436, 8.761, -15.491], [1.354, 4.617, -15.487], [-1.548, 3.757, -15.485], [-5.296, 6.255, -15.469], [-4.041, 13.763, -15.474], [-3.219, 10.44, -15.458], [-0.316, 11.242, -15.464], [1.977, 8.347, -14.65], [-5.5, 13.357, -14.639], [-3.008, 3.345, -14.633], [-3.838, 6.667, -14.589], [-4.678, 10.033, -14.58], [-0.938, 7.501, -14.574], [-7.577, 9.202, -14.575], [-2.59, 14.174, -14.556], [-1.768, 10.832, -14.538], [-0.091, 4.186, -14.548], [-5.719, 7.952, -13.819], [-1.946, 5.396, -13.809], [0.927, 6.279, -13.823], [-1.136, 2.097, -13.815], [-6.538, 11.299, -13.805], [-2.803, 8.757, -13.786], [0.111, 9.57, -13.758], [-4.454, 15.443, -13.763], [-3.619, 12.138, -13.753], [-0.731, 12.874, -13.741], [-3.844, 6.658, -12.368], [-2.909, 3.348, -12.259], [-5.581, 13.347, -12.271], [1.982, 8.332, -12.21], [-1.332, 8.932, -11.657], [-7.126, 7.785, -11.657], [-2.185, 12.494, -11.601], [-4.585, 10.088, -11.724], [0.692, 2.053, -11.328], [-0.983, 6.342, -11.233], [1.903, 10.238, -9.998], [2.258, 6.46, -9.981], [-6.141, 6.175, -9.872], [-1.98, 10.594, -9.782], [-4.38, 10.332, -8.81], [-0.057, 6.238, -8.715], [0.087, 2.097, -8.713], [-3.811, 6.225, -8.77], [-4.083, 14.515, -8.353], [0.035, 10.451, -8.247], [0.037, 12.67, -7.179], [-4.15, 8.253, -7.403], [-4.225, 12.334, -7.251], [0.054, 0.056, -7.21], [-0.013, 4.162, -7.342], [-0.046, 8.249, -7.186], [-2.105, 12.46, -5.916], [-6.17, 8.326, -5.915], [-6.289, 12.449, -5.915], [2.086, 8.308, -5.91], [-2.028, 4.176, -5.888], [-2.138, 8.304, -5.908], [-2.078, 10.389, -4.298], [-6.233, 6.233, -4.298], [-6.233, 10.389, -4.298], [2.078, 6.233, -4.298], [2.078, 10.389, -4.298], [-2.078, 6.233, -4.298], [0.0, 10.389, -2.695], [-4.156, 6.233, -2.695], [-4.156, 10.389, -2.695], [-4.156, 14.545, -2.695], [0.0, 2.078, -2.695], [0.0, 6.233, -2.695], [0.0, 12.467, -1.348], [-4.156, 8.311, -1.348], [-4.156, 12.467, -1.348], [0.0, 0.0, -1.348], [0.0, 4.156, -1.348], [0.0, 8.311, -1.348], [-2.078, 12.467, 0.0], [-6.233, 8.311, 0.0], [-6.233, 12.467, 0.0], [2.078, 8.311, 0.0], [-2.078, 4.156, 0.0], [-2.078, 8.311, 0.0], [-2.078, 10.389, 1.603], [-6.233, 6.233, 1.603], [-6.233, 10.389, 1.603], [2.078, 6.233, 1.603], [2.078, 10.389, 1.603], [-2.078, 6.233, 1.603], [0.0, 10.389, 3.206], [-4.156, 6.233, 3.206], [-4.156, 10.389, 3.206], [-4.156, 14.545, 3.206], [0.0, 2.078, 3.206], [0.0, 6.233, 3.206], [0.0, 12.467, 4.554], [-4.156, 8.311, 4.554], [-4.156, 12.467, 4.554], [0.0, 0.0, 4.554], [0.0, 4.156, 4.554], [0.0, 8.311, 4.554], [-2.072, 12.44, 5.842], [-6.257, 8.351, 5.859], [-6.287, 12.542, 5.955], [2.067, 8.294, 5.988], [-2.034, 4.128, 5.962], [-2.043, 8.248, 5.892], [-2.181, 14.546, 7.351], [-1.923, 10.359, 7.403], [-6.329, 10.419, 7.464], [-1.946, 6.213, 7.568], [-2.039, 2.068, 7.607], [1.933, 6.254, 7.69], [-4.112, 10.34, 8.805], [-4.215, 6.276, 8.844], [-4.152, 14.366, 9.085], [0.028, 10.477, 9.194], [0.047, 1.707, 9.236], [-0.09, 6.432, 9.486], [-4.188, 8.327, 10.122], [-3.848, 12.25, 10.233], [-0.226, 12.659, 10.268], [-3.96, 16.243, 10.638], [-0.218, 8.571, 10.82], [0.309, 2.769, 11.652], [-2.472, 8.841, 11.689], [-5.933, 7.953, 11.71], [-2.047, 12.532, 12.029], [-0.322, 5.918, 12.04], [-3.053, 5.203, 12.18], [-5.133, 11.595, 12.223], [2.571, 6.747, 12.215], [1.596, 10.055, 12.267], [-5.215, 6.289, 13.708], [-3.061, 10.498, 13.712], [0.65, 7.971, 13.732], [3.549, 8.81, 13.758], [-2.267, 7.209, 13.76], [-6.037, 9.603, 13.769], [-3.939, 13.711, 13.782], [-0.182, 11.391, 13.785], [1.477, 4.649, 13.792], [-1.427, 3.842, 13.812], [-0.406, 5.92, 14.493], [-4.15, 8.399, 14.523], [-1.211, 9.257, 14.524], [-7.066, 7.527, 14.536], [0.44, 2.564, 14.561], [1.679, 10.069, 14.568], [2.515, 6.715, 14.581], [-3.314, 5.104, 14.62], [-4.962, 11.687, 14.635], [-2.062, 12.551, 14.643], [-5.601, 7.955, 15.434], [1.046, 6.318, 15.439], [-4.35, 15.438, 15.442], [-2.684, 8.833, 15.437], [0.227, 9.655, 15.439], [-1.017, 2.153, 15.452], [-1.846, 5.502, 15.454], [-6.429, 11.293, 15.468], [-0.606, 12.981, 15.479], [-3.516, 12.12, 15.484], [2.096, 8.39, 16.354], [-3.731, 6.739, 16.36], [-0.818, 7.571, 16.356], [-4.554, 10.047, 16.363], [-7.464, 9.207, 16.364], [-2.48, 14.206, 16.369], [-1.644, 10.893, 16.367], [0.016, 4.246, 16.376], [-2.894, 3.415, 16.378], [-5.385, 13.377, 16.382], [-1.853, 5.494, 17.256], [-1.023, 2.156, 17.252], [-4.351, 15.453, 17.249], [-5.597, 7.972, 17.245], [-0.606, 12.969, 17.272], [0.228, 9.644, 17.244], [1.05, 6.319, 17.248], [-6.428, 11.296, 17.262], [-3.519, 12.128, 17.274], [-2.684, 8.814, 17.244], [-3.308, 5.075, 18.148], [1.678, 10.054, 18.14], [2.505, 6.734, 18.14], [-7.051, 7.559, 18.141], [-2.062, 12.549, 18.153], [-1.229, 9.226, 18.137], [-0.402, 5.906, 18.144], [0.43, 2.573, 18.142], [-4.974, 11.712, 18.15], [-4.14, 8.393, 18.14], [-0.191, 11.3, 19.033], [0.637, 7.981, 19.024], [1.466, 4.657, 19.031], [-3.935, 13.801, 19.033], [-3.1, 10.464, 19.029], [-2.27, 7.156, 19.026], [-1.439, 3.824, 19.031], [3.545, 8.806, 19.025], [-6.012, 9.632, 19.026], [-5.18, 6.324, 19.029], [-3.308, 5.072, 19.918], [1.677, 10.055, 19.914], [2.505, 6.733, 19.914], [-7.051, 7.562, 19.914], [-2.061, 12.55, 19.92], [-1.23, 9.225, 19.914], [-0.403, 5.903, 19.916], [0.429, 2.574, 19.913], [-4.973, 11.716, 19.916], [-4.14, 8.394, 19.914], [-0.606, 12.967, 20.801], [0.223, 9.639, 20.799], [1.05, 6.317, 20.799], [-4.351, 15.459, 20.797], [-3.517, 12.134, 20.798], [-2.684, 8.81, 20.8], [-1.856, 5.486, 20.801], [-1.025, 2.159, 20.797], [-6.427, 11.301, 20.795], [-5.595, 7.979, 20.797], [-1.645, 10.886, 21.683], [-0.818, 7.566, 21.685], [0.012, 4.236, 21.682], [-5.39, 13.382, 21.68], [-4.555, 10.055, 21.68], [-3.724, 6.736, 21.684], [-2.895, 3.404, 21.685], [2.089, 8.394, 21.68], [-7.467, 9.225, 21.678], [-2.477, 14.215, 21.68], [-0.605, 12.966, 22.574], [0.219, 9.639, 22.573], [1.048, 6.315, 22.571], [-4.351, 15.459, 22.567], [-3.515, 12.137, 22.568], [-2.684, 8.813, 22.576], [-1.857, 5.482, 22.575], [-1.027, 2.158, 22.57], [-6.426, 11.301, 22.564], [-5.593, 7.981, 22.566], [-2.058, 12.555, 23.457], [-1.233, 9.227, 23.468], [-0.406, 5.896, 23.463], [2.503, 6.731, 23.452], [-4.973, 11.719, 23.452], [-4.138, 8.4, 23.458], [-3.308, 5.067, 23.467], [1.672, 10.052, 23.461], [0.432, 2.573, 23.453], [-7.048, 7.565, 23.45]]}, "structure_relaxed_in_r2scan": {"lattice_angstrom": [[4.156, 8.311, 0.0], [-8.311, 8.311, 0.0], [1.989, -1.198, 40.778]], "species": ["Ta", "Ta", "Ta", "Ta", "Ta", "Ta", "Ta", "Ta", "Ta", "Ta", "B", "B", "B", "B", "B", "B", "B", "B", "B", "B", "B", "B", "B", "B", "B", "B", "B", "B", "B", "B", "Ta", "Ta", "Ta", "Ta", "Ta", "Ta", "Ta", "Ta", "Ta", "Ta", "As", "As", "As", "As", "As", "As", "As", "In", "In", "In", "In", "In", "In", "In", "As", "As", "As", "As", "As", "As", "Al", "Al", "Al", "Al", "Al", "Al", "As", "As", "As", "As", "As", "As", "In", "In", "In", "In", "In", "In", "As", "As", "As", "As", "As", "As", "Al", "Al", "Al", "Al", "Al", "Al", "As", "As", "As", "As", "As", "As", "In", "In", "In", "In", "In", "In", "As", "As", "As", "As", "As", "As", "Al", "Al", "Al", "Al", "Al", "Al", "As", "As", "As", "As", "As", "As", "In", "In", "In", "In", "In", "In", "As", "As", "As", "As", "As", "As", "Al", "Al", "Al", "Al", "Al", "In", "As", "As", "As", "Al", "As", "As", "As", "As", "Ta", "Ta", "Ta", "Ta", "Ta", "Ta", "Ta", "Ta", "Ta", "Ta", "B", "B", "B", "B", "B", "B", "B", "B", "B", "B", "B", "B", "B", "B", "B", "B", "B", "B", "B", "B", "Ta", "Ta", "Ta", "Ta", "Ta", "Ta", "Ta", "Ta", "Ta", "Ta", "B", "B", "B", "B", "B", "B", "B", "B", "B", "B", "B", "B", "B", "B", "B", "B", "B", "B", "B", "B", "Ta", "Ta", "Ta", "Ta", "Ta", "Ta", "Ta", "Ta", "Ta", "Ta", "B", "B", "B", "B", "B", "B", "B", "B", "B", "B", "B", "B", "B", "B", "B", "B", "B", "B", "B", "B", "Ta", "Ta", "Ta", "Ta", "Ta", "Ta", "Ta", "Ta", "Ta", "Ta", "B", "B", "B", "B", "B", "B", "B", "B", "B", "B", "B", "B", "B", "B", "B", "B", "B", "B", "B", "B"], "cartesian_positions_angstrom": [[0.307, 2.517, -16.423], [-0.518, 5.846, -16.413], [-5.094, 11.668, -16.438], [-4.263, 8.358, -16.446], [-7.175, 7.512, -16.421], [-3.431, 5.002, -16.443], [1.558, 9.994, -16.453], [-1.352, 9.192, -16.415], [2.387, 6.706, -16.456], [-2.179, 12.5, -16.402], [-6.136, 9.612, -15.481], [-2.387, 7.088, -15.483], [0.501, 7.936, -15.496], [3.437, 8.763, -15.495], [1.341, 4.607, -15.504], [-1.546, 3.759, -15.507], [-5.297, 6.259, -15.474], [-4.045, 13.758, -15.494], [-3.225, 10.437, -15.469], [-0.319, 11.245, -15.49], [1.968, 8.346, -14.679], [-5.509, 13.353, -14.69], [-3.011, 3.346, -14.682], [-3.843, 6.666, -14.601], [-4.682, 10.024, -14.611], [-0.946, 7.497, -14.584], [-7.584, 9.21, -14.575], [-2.598, 14.171, -14.585], [-1.769, 10.828, -14.563], [-0.092, 4.169, -14.573], [-5.722, 7.955, -13.823], [-1.972, 5.37, -13.8], [0.948, 6.269, -13.824], [-1.179, 2.093, -13.812], [-6.521, 11.309, -13.798], [-2.824, 8.76, -13.804], [0.123, 9.58, -13.765], [-4.477, 15.437, -13.777], [-3.632, 12.131, -13.773], [-0.716, 12.869, -13.762], [-3.868, 6.679, -12.35], [-2.906, 3.356, -12.197], [-5.556, 13.359, -12.245], [1.954, 8.317, -12.146], [-1.36, 8.927, -11.656], [-7.15, 7.768, -11.649], [-2.185, 12.471, -11.603], [-4.591, 10.157, -11.65], [0.664, 2.033, -11.314], [-0.99, 6.329, -11.203], [1.913, 10.278, -9.96], [2.27, 6.411, -9.956], [-6.154, 6.149, -9.89], [-1.948, 10.593, -9.772], [-4.36, 10.337, -8.796], [-0.048, 6.237, -8.696], [0.099, 2.097, -8.686], [-3.821, 6.207, -8.768], [-4.069, 14.527, -8.318], [0.044, 10.437, -8.201], [0.04, 12.669, -7.167], [-4.151, 8.236, -7.407], [-4.223, 12.343, -7.245], [0.048, 0.062, -7.188], [-0.004, 4.162, -7.322], [-0.04, 8.236, -7.164], [-2.107, 12.46, -5.906], [-6.165, 8.326, -5.906], [-6.283, 12.451, -5.898], [2.086, 8.308, -5.889], [-2.024, 4.174, -5.875], [-2.144, 8.304, -5.9], [-2.078, 10.389, -4.298], [-6.233, 6.233, -4.298], [-6.233, 10.389, -4.298], [2.078, 6.233, -4.298], [2.078, 10.389, -4.298], [-2.078, 6.233, -4.298], [0.0, 10.389, -2.695], [-4.156, 6.233, -2.695], [-4.156, 10.389, -2.695], [-4.156, 14.545, -2.695], [0.0, 2.078, -2.695], [0.0, 6.233, -2.695], [0.0, 12.467, -1.348], [-4.156, 8.311, -1.348], [-4.156, 12.467, -1.348], [0.0, 0.0, -1.348], [0.0, 4.156, -1.348], [0.0, 8.311, -1.348], [-2.078, 12.467, 0.0], [-6.233, 8.311, 0.0], [-6.233, 12.467, 0.0], [2.078, 8.311, 0.0], [-2.078, 4.156, 0.0], [-2.078, 8.311, 0.0], [-2.078, 10.389, 1.603], [-6.233, 6.233, 1.603], [-6.233, 10.389, 1.603], [2.078, 6.233, 1.603], [2.078, 10.389, 1.603], [-2.078, 6.233, 1.603], [0.0, 10.389, 3.206], [-4.156, 6.233, 3.206], [-4.156, 10.389, 3.206], [-4.156, 14.545, 3.206], [0.0, 2.078, 3.206], [0.0, 6.233, 3.206], [0.0, 12.467, 4.554], [-4.156, 8.311, 4.554], [-4.156, 12.467, 4.554], [0.0, 0.0, 4.554], [0.0, 4.156, 4.554], [0.0, 8.311, 4.554], [-2.073, 12.444, 5.826], [-6.252, 8.36, 5.849], [-6.28, 12.538, 5.94], [2.067, 8.293, 5.97], [-2.038, 4.137, 5.948], [-2.047, 8.24, 5.883], [-2.155, 14.549, 7.332], [-1.954, 10.36, 7.379], [-6.33, 10.421, 7.467], [-1.945, 6.212, 7.576], [-2.036, 2.07, 7.59], [1.956, 6.25, 7.671], [-4.117, 10.348, 8.809], [-4.208, 6.29, 8.843], [-4.13, 14.374, 9.035], [0.003, 10.511, 9.128], [0.044, 1.753, 9.234], [-0.062, 6.447, 9.462], [-4.178, 8.337, 10.155], [-3.863, 12.279, 10.227], [-0.2, 12.66, 10.267], [-3.947, 16.264, 10.58], [-0.223, 8.609, 10.736], [0.257, 2.721, 11.697], [-2.429, 8.89, 11.681], [-5.952, 7.892, 11.687], [-2.048, 12.529, 12.013], [-0.277, 5.894, 11.966], [-2.982, 5.222, 12.126], [-5.188, 11.6, 12.174], [2.64, 6.807, 12.121], [1.53, 9.995, 12.141], [-5.212, 6.268, 13.684], [-3.066, 10.526, 13.696], [0.663, 7.96, 13.746], [3.522, 8.815, 13.771], [-2.245, 7.21, 13.734], [-6.051, 9.596, 13.736], [-3.955, 13.72, 13.77], [-0.178, 11.379, 13.778], [1.482, 4.655, 13.814], [-1.454, 3.833, 13.835], [-0.41, 5.906, 14.548], [-4.147, 8.395, 14.518], [-1.216, 9.254, 14.524], [-7.067, 7.529, 14.528], [0.437, 2.574, 14.572], [1.674, 10.069, 14.604], [2.506, 6.713, 14.618], [-3.314, 5.085, 14.646], [-4.969, 11.707, 14.651], [-2.063, 12.557, 14.642], [-5.598, 7.951, 15.404], [1.043, 6.32, 15.459], [-4.35, 15.438, 15.442], [-2.692, 8.839, 15.407], [0.221, 9.656, 15.439], [-1.018, 2.152, 15.459], [-1.85, 5.492, 15.47], [-6.436, 11.3, 15.472], [-0.606, 12.959, 15.49], [-3.52, 12.146, 15.489], [2.089, 8.399, 16.393], [-3.732, 6.73, 16.36], [-0.819, 7.583, 16.362], [-4.552, 10.06, 16.364], [-7.466, 9.202, 16.369], [-2.487, 14.204, 16.388], [-1.643, 10.896, 16.39], [0.012, 4.238, 16.393], [-2.892, 3.387, 16.423], [-5.395, 13.388, 16.423], [-1.854, 5.494, 17.268], [-1.019, 2.154, 17.27], [-4.352, 15.453, 17.26], [-5.598, 7.972, 17.24], [-0.607, 12.964, 17.281], [0.219, 9.643, 17.26], [1.042, 6.324, 17.268], [-6.432, 11.295, 17.272], [-3.518, 12.134, 17.279], [-2.686, 8.813, 17.238], [-3.308, 5.075, 18.147], [1.678, 10.053, 18.15], [2.502, 6.735, 18.145], [-7.054, 7.56, 18.141], [-2.064, 12.551, 18.158], [-1.234, 9.224, 18.139], [-0.404, 5.909, 18.15], [0.429, 2.57, 18.148], [-4.975, 11.711, 18.15], [-4.141, 8.394, 18.128], [-0.198, 11.298, 19.057], [0.628, 7.986, 19.053], [1.465, 4.651, 19.056], [-3.93, 13.796, 19.058], [-3.104, 10.461, 19.048], [-2.274, 7.158, 19.046], [-1.436, 3.831, 19.062], [3.549, 8.808, 19.05], [-6.011, 9.63, 19.043], [-5.178, 6.327, 19.045], [-3.309, 5.068, 19.923], [1.675, 10.058, 19.926], [2.503, 6.731, 19.924], [-7.051, 7.56, 19.922], [-2.063, 12.55, 19.928], [-1.234, 9.226, 19.924], [-0.403, 5.906, 19.927], [0.429, 2.574, 19.925], [-4.972, 11.716, 19.923], [-4.14, 8.394, 19.917], [-0.607, 12.967, 20.814], [0.22, 9.64, 20.814], [1.049, 6.316, 20.814], [-4.353, 15.459, 20.812], [-3.517, 12.132, 20.815], [-2.689, 8.81, 20.816], [-1.856, 5.486, 20.818], [-1.026, 2.162, 20.816], [-6.429, 11.299, 20.812], [-5.592, 7.98, 20.812], [-1.645, 10.888, 21.694], [-0.818, 7.563, 21.685], [0.013, 4.238, 21.69], [-5.391, 13.372, 21.689], [-4.554, 10.064, 21.688], [-3.728, 6.721, 21.685], [-2.9, 3.411, 21.693], [2.088, 8.401, 21.683], [-7.467, 9.221, 21.681], [-2.48, 14.21, 21.686], [-0.608, 12.969, 22.596], [0.219, 9.641, 22.592], [1.049, 6.316, 22.596], [-4.353, 15.458, 22.582], [-3.516, 12.136, 22.593], [-2.687, 8.809, 22.593], [-1.856, 5.485, 22.595], [-1.027, 2.159, 22.592], [-6.427, 11.3, 22.584], [-5.594, 7.98, 22.586], [-2.06, 12.553, 23.474], [-1.232, 9.226, 23.481], [-0.407, 5.898, 23.485], [2.497, 6.733, 23.469], [-4.976, 11.715, 23.471], [-4.142, 8.396, 23.474], [-3.31, 5.07, 23.488], [1.67, 10.056, 23.477], [0.434, 2.575, 23.468], [-7.044, 7.56, 23.468]]}}, {"contact_face": "(10-11)", "contact_strains_percent": [0.9, -2.3], "area_angstrom2": 103.6, "formula": "Al24As53B95In25Ta48", "electron_barrier_eV": 0.4, "hole_barrier_eV": 0.96, "interface_energy_J_per_m2": 1.44, "k_mesh": [4, 2, 1], "largest_force_eV_per_angstrom": 0.115, "relaxation_settled": true, "thickest_mixed_layer_angstrom": 0.0, "contact_atoms": 143, "contact_atoms_over_3.6_angstrom_from_the_semiconductors": 96, "structure_from_the_learned_potential": {"lattice_angstrom": [[8.311, 0.0, 0.0], [0.0, 12.467, 0.0], [1.178, -5.415, 37.944]], "species": ["B", "B", "B", "B", "B", "B", "B", "B", "Ta", "Ta", "Ta", "Ta", "Ta", "Ta", "Ta", "Ta", "B", "B", "B", "B", "B", "B", "B", "B", "B", "B", "B", "B", "B", "B", "B", "B", "Ta", "Ta", "Ta", "Ta", "Ta", "Ta", "Ta", "Ta", "B", "B", "B", "B", "B", "B", "B", "B", "As", "As", "As", "As", "As", "In", "In", "In", "In", "In", "In", "As", "As", "As", "As", "As", "As", "In", "Al", "Al", "Al", "Al", "Al", "Al", "As", "As", "As", "As", "As", "As", "In", "In", "In", "In", "In", "In", "As", "As", "As", "As", "As", "As", "Al", "Al", "Al", "Al", "Al", "Al", "As", "As", "As", "As", "As", "As", "In", "In", "In", "In", "In", "In", "As", "As", "As", "As", "As", "As", "Al", "Al", "Al", "Al", "Al", "Al", "As", "As", "As", "As", "As", "As", "In", "In", "In", "In", "In", "In", "As", "As", "As", "As", "As", "As", "Al", "Al", "Al", "Al", "Al", "Al", "As", "As", "As", "As", "As", "As", "B", "B", "B", "B", "B", "B", "B", "Ta", "Ta", "Ta", "Ta", "Ta", "Ta", "Ta", "Ta", "B", "B", "B", "B", "B", "B", "B", "B", "B", "B", "B", "B", "B", "B", "B", "B", "Ta", "Ta", "Ta", "Ta", "Ta", "Ta", "Ta", "Ta", "B", "B", "B", "B", "B", "B", "B", "B", "B", "B", "B", "B", "B", "B", "B", "B", "Ta", "Ta", "Ta", "Ta", "Ta", "Ta", "Ta", "Ta", "B", "B", "B", "B", "B", "B", "B", "B", "B", "B", "B", "B", "B", "B", "B", "B", "Ta", "Ta", "Ta", "Ta", "Ta", "Ta", "Ta", "Ta", "B", "B", "B", "B", "B", "B", "B", "B"], "cartesian_positions_angstrom": [[5.476, 4.659, -16.125], [5.479, 7.783, -16.129], [1.33, 3.092, -16.094], [1.329, 9.346, -16.098], [1.331, 6.223, -16.086], [1.328, -0.016, -16.063], [5.486, 1.542, -16.076], [5.49, 10.897, -16.071], [7.283, 6.22, -15.801], [3.135, 1.54, -15.754], [3.135, 10.897, -15.759], [3.125, 4.658, -15.753], [3.127, 7.783, -15.756], [7.286, 3.092, -15.738], [7.287, 9.344, -15.74], [7.275, -0.014, -15.697], [4.894, 6.221, -15.448], [0.77, 4.654, -15.415], [0.77, 7.784, -15.412], [4.913, 3.109, -15.406], [4.917, 9.332, -15.406], [0.757, 10.904, -15.375], [0.757, 1.534, -15.368], [4.921, -0.013, -15.376], [8.001, 4.66, -14.002], [8.008, 7.776, -13.979], [3.814, 6.22, -13.976], [3.851, 9.336, -13.924], [3.856, 3.102, -13.902], [8.037, 10.893, -13.847], [8.036, 1.549, -13.839], [3.858, -0.014, -13.854], [5.612, 4.705, -13.797], [5.624, 7.74, -13.8], [1.503, 3.098, -13.756], [1.504, 9.345, -13.754], [1.464, 6.221, -13.671], [1.525, -0.013, -13.686], [5.633, 1.566, -13.709], [5.628, 10.866, -13.682], [7.428, 6.229, -13.43], [3.301, 1.555, -13.36], [3.299, 10.883, -13.36], [3.327, 4.665, -13.282], [3.334, 7.781, -13.276], [7.524, 3.129, -13.257], [7.541, 9.313, -13.254], [7.544, -0.012, -13.182], [6.305, 9.058, -11.7], [6.224, 12.468, -11.633], [6.376, 3.527, -11.621], [2.144, 7.903, -11.567], [2.22, 4.467, -11.513], [4.796, 6.398, -11.286], [-0.329, 5.723, -11.208], [1.996, 10.834, -10.946], [1.993, 1.559, -10.929], [6.208, 1.87, -9.62], [6.231, 10.597, -9.609], [3.834, 10.447, -8.736], [3.824, 2.014, -8.729], [0.268, 2.029, -8.668], [0.29, 10.459, -8.662], [7.995, 6.262, -8.549], [4.622, 6.247, -8.542], [2.163, 6.324, -9.187], [0.069, 0.014, -7.223], [8.312, 4.091, -7.271], [8.317, 8.423, -7.256], [4.064, 0.002, -7.267], [4.164, 4.07, -7.293], [4.177, 8.408, -7.286], [6.216, -0.002, -5.971], [6.233, 4.113, -5.928], [6.24, 8.356, -5.92], [2.079, -0.001, -5.841], [2.087, 4.174, -5.936], [2.096, 8.294, -5.933], [6.233, 10.389, -4.298], [6.233, 2.078, -4.298], [6.233, 6.233, -4.298], [2.078, 10.389, -4.298], [2.078, 2.078, -4.298], [2.078, 6.233, -4.298], [0.0, 10.389, -2.695], [0.0, 2.078, -2.695], [0.0, 6.233, -2.695], [4.156, 10.389, -2.695], [4.156, 2.078, -2.695], [4.156, 6.233, -2.695], [0.0, 0.0, -1.348], [8.311, 4.156, -1.348], [8.311, 8.311, -1.348], [4.156, 0.0, -1.348], [4.156, 4.156, -1.348], [4.156, 8.311, -1.348], [6.233, 0.0, 0.0], [6.233, 4.156, 0.0], [6.233, 8.311, 0.0], [2.078, 0.0, 0.0], [2.078, 4.156, 0.0], [2.078, 8.311, 0.0], [6.233, 10.389, 1.603], [6.233, 2.078, 1.603], [6.233, 6.233, 1.603], [2.078, 10.389, 1.603], [2.078, 2.078, 1.603], [2.078, 6.233, 1.603], [0.0, 10.389, 3.206], [0.0, 2.078, 3.206], [0.0, 6.233, 3.206], [4.156, 10.389, 3.206], [4.156, 2.078, 3.206], [4.156, 6.233, 3.206], [0.0, 0.0, 4.554], [8.311, 4.156, 4.554], [8.311, 8.311, 4.554], [4.156, 0.0, 4.554], [4.156, 4.156, 4.554], [4.156, 8.311, 4.554], [6.238, -0.062, 5.937], [6.232, 4.135, 5.872], [6.237, 8.333, 5.924], [2.076, 0.055, 5.938], [2.078, 4.12, 5.924], [2.071, 8.313, 5.878], [2.066, 10.396, 7.44], [6.212, 6.21, 7.442], [6.251, 2.062, 7.45], [2.047, 6.235, 7.451], [6.232, 10.356, 7.614], [2.086, 2.102, 7.624], [4.134, 6.298, 9.018], [8.275, 6.113, 9.045], [4.274, 2.139, 9.147], [4.05, 10.386, 9.157], [0.092, 10.316, 9.167], [8.222, 2.08, 9.188], [0.079, 8.142, 10.41], [4.179, 4.287, 10.434], [4.199, 0.033, 10.445], [0.055, 12.435, 10.475], [4.131, 8.286, 10.496], [0.04, 4.148, 10.598], [2.065, 7.382, 11.732], [6.224, 5.118, 11.74], [2.109, 0.486, 11.774], [6.254, 11.998, 11.777], [6.288, 8.561, 11.774], [2.185, 3.954, 11.814], [4.968, 5.437, 13.492], [4.96, 8.582, 13.508], [0.801, 7.072, 13.523], [4.963, 11.734, 13.527], [0.808, 0.784, 13.544], [0.85, 10.158, 13.594], [5.029, 2.355, 13.591], [2.639, 2.313, 13.849], [6.784, 10.18, 13.859], [2.625, 5.536, 13.861], [6.791, 6.999, 13.877], [2.627, 8.639, 13.971], [6.804, 3.872, 13.98], [2.627, 11.675, 13.988], [6.792, 0.835, 13.985], [4.408, 10.158, 14.016], [4.418, 7.024, 14.061], [0.261, 11.696, 14.098], [4.415, 0.814, 14.098], [0.254, 8.622, 14.1], [4.426, 3.895, 14.099], [0.258, 2.299, 14.156], [0.278, 5.546, 14.178], [3.324, 3.922, 15.544], [7.494, 8.594, 15.581], [3.352, 7.041, 15.588], [7.506, 5.488, 15.599], [7.5, 11.712, 15.606], [3.343, 0.8, 15.606], [3.365, 10.153, 15.631], [7.516, 2.347, 15.637], [0.972, 3.924, 15.832], [5.138, 8.593, 15.928], [5.139, 5.473, 15.931], [5.134, 11.706, 15.954], [0.978, 7.055, 15.959], [0.976, 0.789, 15.963], [5.133, 2.361, 15.981], [0.98, 10.15, 15.995], [2.768, 2.368, 16.26], [2.774, 5.478, 16.261], [6.926, 10.149, 16.273], [6.926, 7.043, 16.282], [6.943, 3.922, 16.298], [2.786, 8.597, 16.31], [2.782, 11.708, 16.321], [6.928, 0.794, 16.323], [5.815, 7.041, 17.671], [1.661, 5.474, 17.655], [5.817, 10.147, 17.673], [1.667, 8.593, 17.704], [5.814, 0.797, 17.691], [1.666, 11.709, 17.703], [5.823, 3.926, 17.682], [1.662, 2.374, 17.653], [3.465, 10.148, 18.047], [7.622, 8.593, 18.034], [3.464, 0.809, 18.034], [7.622, 11.703, 18.035], [3.472, 3.926, 18.018], [7.622, 2.366, 18.033], [3.462, 7.032, 18.026], [7.622, 5.485, 18.026], [5.265, 8.59, 18.37], [1.112, 7.032, 18.381], [5.264, 11.705, 18.378], [1.115, 10.148, 18.401], [5.269, 2.366, 18.384], [1.114, 0.809, 18.372], [5.267, 5.485, 18.368], [1.11, 3.926, 18.337], [4.171, 8.588, 19.767], [8.328, 7.035, 19.783], [4.171, 11.712, 19.772], [8.327, 10.145, 19.779], [4.171, 2.367, 19.768], [8.328, 0.806, 19.749], [4.17, 5.484, 19.761], [8.332, 3.931, 19.759], [1.82, 11.71, 20.111], [5.973, 10.145, 20.106], [1.82, 2.37, 20.094], [5.978, 0.805, 20.094], [1.821, 5.484, 20.109], [5.976, 3.932, 20.102], [1.82, 8.585, 20.127], [5.976, 7.035, 20.116], [3.621, 10.146, 20.466], [7.778, 8.587, 20.479], [3.62, 0.806, 20.465], [7.776, 11.705, 20.451], [3.62, 3.929, 20.455], [7.78, 2.374, 20.446], [3.618, 7.036, 20.469], [7.781, 5.483, 20.476]]}, "structure_relaxed_in_r2scan": {"lattice_angstrom": [[8.311, 0.0, 0.0], [0.0, 12.467, 0.0], [1.193, -5.405, 38.02]], "species": ["B", "B", "B", "B", "B", "B", "B", "B", "Ta", "Ta", "Ta", "Ta", "Ta", "Ta", "Ta", "Ta", "B", "B", "B", "B", "B", "B", "B", "B", "B", "B", "B", "B", "B", "B", "B", "B", "Ta", "Ta", "Ta", "Ta", "Ta", "Ta", "Ta", "Ta", "B", "B", "B", "B", "B", "B", "B", "B", "As", "As", "As", "As", "As", "In", "In", "In", "In", "In", "In", "As", "As", "As", "As", "As", "As", "In", "Al", "Al", "Al", "Al", "Al", "Al", "As", "As", "As", "As", "As", "As", "In", "In", "In", "In", "In", "In", "As", "As", "As", "As", "As", "As", "Al", "Al", "Al", "Al", "Al", "Al", "As", "As", "As", "As", "As", "As", "In", "In", "In", "In", "In", "In", "As", "As", "As", "As", "As", "As", "Al", "Al", "Al", "Al", "Al", "Al", "As", "As", "As", "As", "As", "As", "In", "In", "In", "In", "In", "In", "As", "As", "As", "As", "As", "As", "Al", "Al", "Al", "Al", "Al", "Al", "As", "As", "As", "As", "As", "As", "B", "B", "B", "B", "B", "B", "B", "Ta", "Ta", "Ta", "Ta", "Ta", "Ta", "Ta", "Ta", "B", "B", "B", "B", "B", "B", "B", "B", "B", "B", "B", "B", "B", "B", "B", "B", "Ta", "Ta", "Ta", "Ta", "Ta", "Ta", "Ta", "Ta", "B", "B", "B", "B", "B", "B", "B", "B", "B", "B", "B", "B", "B", "B", "B", "B", "Ta", "Ta", "Ta", "Ta", "Ta", "Ta", "Ta", "Ta", "B", "B", "B", "B", "B", "B", "B", "B", "B", "B", "B", "B", "B", "B", "B", "B", "Ta", "Ta", "Ta", "Ta", "Ta", "Ta", "Ta", "Ta", "B", "B", "B", "B", "B", "B", "B", "B"], "cartesian_positions_angstrom": [[5.408, 4.645, -16.185], [5.408, 7.773, -16.187], [1.249, 3.082, -16.163], [1.255, 9.343, -16.172], [1.258, 6.214, -16.155], [1.254, -0.024, -16.145], [5.41, 1.533, -16.147], [5.413, 10.889, -16.15], [7.2, 6.211, -15.874], [3.045, 1.543, -15.817], [3.054, 10.876, -15.818], [3.044, 4.652, -15.84], [3.048, 7.774, -15.838], [7.21, 3.09, -15.815], [7.209, 9.327, -15.81], [7.221, -0.026, -15.789], [4.829, 6.208, -15.471], [0.701, 4.639, -15.468], [0.702, 7.782, -15.479], [4.834, 3.098, -15.457], [4.836, 9.32, -15.459], [0.675, 10.895, -15.426], [0.677, 1.525, -15.415], [4.845, -0.022, -15.447], [7.904, 4.657, -14.073], [7.904, 7.768, -14.078], [3.725, 6.21, -14.044], [3.771, 9.332, -13.9], [3.774, 3.089, -13.89], [7.926, 10.874, -13.867], [7.927, 1.555, -13.857], [3.736, -0.022, -13.9], [5.524, 4.656, -13.852], [5.521, 7.756, -13.839], [1.385, 3.102, -13.812], [1.384, 9.325, -13.82], [1.353, 6.214, -13.732], [1.395, -0.025, -13.799], [5.505, 1.52, -13.825], [5.506, 10.9, -13.818], [7.332, 6.213, -13.521], [3.182, 1.539, -13.386], [3.178, 10.884, -13.394], [3.237, 4.657, -13.334], [3.234, 7.764, -13.334], [7.375, 3.145, -13.286], [7.384, 9.287, -13.291], [7.406, -0.021, -13.252], [6.559, 8.588, -11.512], [6.094, 12.45, -11.652], [6.581, 3.891, -11.492], [2.045, 7.935, -11.602], [2.052, 4.529, -11.592], [4.701, 6.18, -11.332], [-0.392, 6.248, -11.132], [2.19, 10.905, -10.877], [2.178, 1.557, -10.88], [6.259, 1.942, -9.79], [6.275, 10.518, -9.772], [3.939, 10.424, -8.68], [3.931, 2.033, -8.682], [0.304, 2.022, -8.714], [0.318, 10.431, -8.706], [8.073, 6.236, -8.428], [4.652, 6.238, -8.513], [2.199, 6.247, -9.258], [0.099, -0.003, -7.284], [8.381, 4.04, -7.256], [8.381, 8.422, -7.245], [4.13, -0.003, -7.261], [4.224, 4.08, -7.264], [4.226, 8.388, -7.256], [6.268, -0.001, -5.954], [6.291, 4.114, -5.901], [6.291, 8.35, -5.896], [2.104, -0.001, -5.852], [2.139, 4.156, -5.904], [2.141, 8.309, -5.899], [6.233, 10.389, -4.298], [6.233, 2.078, -4.298], [6.233, 6.233, -4.298], [2.078, 10.389, -4.298], [2.078, 2.078, -4.298], [2.078, 6.233, -4.298], [0.0, 10.389, -2.695], [0.0, 2.078, -2.695], [0.0, 6.233, -2.695], [4.156, 10.389, -2.695], [4.156, 2.078, -2.695], [4.156, 6.233, -2.695], [0.0, 0.0, -1.348], [8.311, 4.156, -1.348], [8.311, 8.311, -1.348], [4.156, 0.0, -1.348], [4.156, 4.156, -1.348], [4.156, 8.311, -1.348], [6.233, 0.0, 0.0], [6.233, 4.156, 0.0], [6.233, 8.311, 0.0], [2.078, 0.0, 0.0], [2.078, 4.156, 0.0], [2.078, 8.311, 0.0], [6.233, 10.389, 1.603], [6.233, 2.078, 1.603], [6.233, 6.233, 1.603], [2.078, 10.389, 1.603], [2.078, 2.078, 1.603], [2.078, 6.233, 1.603], [0.0, 10.389, 3.206], [0.0, 2.078, 3.206], [0.0, 6.233, 3.206], [4.156, 10.389, 3.206], [4.156, 2.078, 3.206], [4.156, 6.233, 3.206], [0.0, 0.0, 4.554], [8.311, 4.156, 4.554], [8.311, 8.311, 4.554], [4.156, 0.0, 4.554], [4.156, 4.156, 4.554], [4.156, 8.311, 4.554], [6.24, -0.053, 5.929], [6.24, 4.13, 5.86], [6.239, 8.328, 5.921], [2.076, 0.053, 5.93], [2.074, 4.126, 5.919], [2.076, 8.314, 5.872], [2.096, 10.393, 7.447], [6.252, 6.196, 7.443], [6.267, 2.067, 7.457], [2.062, 6.241, 7.464], [6.251, 10.362, 7.609], [2.069, 2.102, 7.622], [4.168, 6.246, 8.992], [8.298, 6.144, 9.067], [4.258, 2.142, 9.114], [4.084, 10.393, 9.156], [0.107, 10.311, 9.151], [8.226, 2.083, 9.206], [0.115, 8.171, 10.465], [4.166, 4.248, 10.466], [4.201, 0.06, 10.436], [0.068, 12.41, 10.472], [4.175, 8.253, 10.433], [0.032, 4.171, 10.61], [2.146, 7.483, 11.676], [6.202, 5.081, 11.699], [2.119, 0.429, 11.741], [6.25, 12.099, 11.738], [6.287, 8.572, 11.737], [2.147, 3.96, 11.83], [4.978, 5.452, 13.494], [4.963, 8.593, 13.526], [0.811, 7.072, 13.553], [4.961, 11.73, 13.545], [0.806, 0.799, 13.574], [0.861, 10.164, 13.594], [5.038, 2.358, 13.562], [2.672, 2.319, 13.85], [6.804, 10.184, 13.865], [2.658, 5.544, 13.856], [6.818, 7.027, 13.892], [2.642, 8.641, 13.984], [6.801, 3.876, 13.981], [2.648, 11.681, 13.988], [6.801, 0.837, 13.98], [4.404, 10.159, 13.978], [4.424, 7.028, 14.071], [0.267, 11.703, 14.099], [4.419, 0.823, 14.102], [0.269, 8.625, 14.09], [4.443, 3.902, 14.067], [0.268, 2.324, 14.146], [0.292, 5.549, 14.165], [3.315, 3.928, 15.521], [7.501, 8.594, 15.594], [3.347, 7.055, 15.594], [7.506, 5.475, 15.586], [7.502, 11.729, 15.609], [3.339, 0.795, 15.601], [3.367, 10.159, 15.638], [7.518, 2.359, 15.632], [0.976, 3.935, 15.826], [5.139, 8.598, 15.946], [5.133, 5.486, 15.936], [5.134, 11.706, 15.977], [0.974, 7.044, 15.978], [0.977, 0.807, 15.984], [5.13, 2.371, 15.984], [0.979, 10.155, 16.005], [2.766, 2.364, 16.255], [2.774, 5.485, 16.26], [6.921, 10.16, 16.27], [6.924, 7.04, 16.276], [6.938, 3.926, 16.292], [2.771, 8.601, 16.309], [2.771, 11.712, 16.316], [6.929, 0.808, 16.318], [5.802, 7.038, 17.661], [1.65, 5.476, 17.657], [5.802, 10.155, 17.672], [1.657, 8.596, 17.708], [5.803, 0.804, 17.684], [1.65, 11.718, 17.699], [5.805, 3.93, 17.674], [1.648, 2.378, 17.651], [3.452, 10.147, 18.088], [7.601, 8.598, 18.05], [3.445, 0.813, 18.057], [7.6, 11.714, 18.049], [3.459, 3.933, 18.051], [7.609, 2.372, 18.069], [3.444, 7.042, 18.042], [7.608, 5.474, 18.049], [5.246, 8.597, 18.369], [1.093, 7.038, 18.379], [5.249, 11.706, 18.383], [1.094, 10.152, 18.4], [5.251, 2.369, 18.387], [1.096, 0.81, 18.38], [5.249, 5.485, 18.365], [1.094, 3.923, 18.334], [4.129, 8.593, 19.78], [8.285, 7.04, 19.789], [4.127, 11.717, 19.779], [8.28, 10.144, 19.784], [4.128, 2.37, 19.773], [8.279, 0.81, 19.75], [4.129, 5.487, 19.767], [8.292, 3.932, 19.769], [1.77, 11.71, 20.124], [5.919, 10.154, 20.102], [1.768, 2.377, 20.102], [5.932, 0.812, 20.087], [1.765, 5.484, 20.097], [5.913, 3.925, 20.096], [1.769, 8.592, 20.123], [5.922, 7.033, 20.105], [3.572, 10.146, 20.485], [7.73, 8.588, 20.493], [3.578, 0.805, 20.483], [7.73, 11.704, 20.471], [3.574, 3.935, 20.471], [7.736, 2.381, 20.471], [3.576, 7.038, 20.489], [7.735, 5.484, 20.485]]}}, {"contact_face": "(0001)", "contact_strains_percent": [5.7, -1.3], "area_angstrom2": 103.6, "formula": "Al21As50B96In25Ta60", "electron_barrier_eV": 0.49, "hole_barrier_eV": 0.87, "interface_energy_J_per_m2": 1.31, "rough_electron_barriers_at_the_semiconductors_upper_and_lower_faces_from_the_field_in_its_middle_eV": [0.79, 0.19], "depth_of_the_deepest_atom_whose_bonding_differs_from_the_bulks_angstrom": 4.4, "k_mesh": [4, 2, 1], "largest_force_eV_per_angstrom": 0.048, "relaxation_settled": true, "thickest_mixed_layer_angstrom": 0.0, "contact_atoms": 156, "contact_atoms_over_3.6_angstrom_from_the_semiconductors": 119, "structure_from_the_learned_potential": {"lattice_angstrom": [[4.156, 8.311, 0.0], [-8.311, 8.311, 0.0], [0.035, -0.746, 38.421]], "species": ["Ta", "Ta", "Ta", "Ta", "Ta", "Ta", "Ta", "Ta", "Ta", "Ta", "Ta", "Ta", "B", "B", "B", "B", "B", "B", "B", "B", "B", "B", "B", "B", "B", "B", "B", "B", "B", "B", "B", "B", "B", "B", "B", "B", "Ta", "Ta", "Ta", "Ta", "Ta", "Ta", "Ta", "Ta", "Ta", "Ta", "Ta", "Ta", "As", "As", "As", "As", "As", "As", "In", "In", "In", "In", "In", "In", "As", "As", "As", "As", "As", "As", "In", "Al", "Al", "Al", "Al", "Al", "Al", "As", "As", "As", "As", "As", "As", "In", "In", "In", "In", "In", "In", "As", "As", "As", "As", "As", "As", "Al", "Al", "Al", "Al", "Al", "Al", "As", "As", "As", "As", "As", "As", "In", "In", "In", "In", "In", "In", "As", "As", "As", "As", "As", "As", "Al", "Al", "Al", "Al", "Al", "Al", "As", "As", "As", "As", "As", "As", "In", "In", "In", "In", "In", "In", "Al", "Al", "Al", "As", "As", "As", "As", "As", "As", "As", "As", "Ta", "Ta", "Ta", "Ta", "Ta", "Ta", "Ta", "Ta", "Ta", "Ta", "Ta", "Ta", "B", "B", "B", "B", "B", "B", "B", "B", "B", "B", "B", "B", "B", "B", "B", "B", "B", "B", "B", "B", "B", "B", "B", "B", "Ta", "Ta", "Ta", "Ta", "Ta", "Ta", "Ta", "Ta", "Ta", "Ta", "Ta", "Ta", "B", "B", "B", "B", "B", "B", "B", "B", "B", "B", "B", "B", "B", "B", "B", "B", "B", "B", "B", "B", "B", "B", "B", "B", "Ta", "Ta", "Ta", "Ta", "Ta", "Ta", "Ta", "Ta", "Ta", "Ta", "Ta", "Ta", "B", "B", "B", "B", "B", "B", "B", "B", "B", "B", "B", "B", "B", "B", "B", "B", "B", "B", "B", "B", "B", "B", "B", "B"], "cartesian_positions_angstrom": [[1.57, 8.874, -16.888], [-1.56, 8.886, -16.87], [-1.207, 3.338, -16.878], [-6.396, 11.637, -16.859], [0.18, 6.092, -16.872], [-0.174, 11.671, -16.851], [-3.282, 11.65, -16.842], [-7.775, 8.855, -16.847], [-4.666, 8.857, -16.833], [-2.949, 6.106, -16.841], [-5.011, 14.409, -16.835], [-6.053, 6.103, -16.816], [0.057, 7.951, -15.303], [-0.048, 9.839, -15.288], [-4.793, 10.7, -15.233], [-1.446, 7.045, -15.259], [0.419, 2.384, -15.257], [1.443, 10.74, -15.262], [-1.084, 1.479, -15.265], [0.303, 4.248, -15.248], [1.789, 5.163, -15.241], [-3.149, 9.797, -15.222], [-1.333, 5.18, -15.247], [1.676, 7.029, -15.251], [3.178, 7.944, -15.245], [-3.047, 7.949, -15.223], [-1.67, 10.742, -15.22], [-2.827, 4.275, -15.234], [-4.905, 12.561, -15.207], [-1.776, 12.58, -15.203], [-6.273, 9.766, -15.202], [-6.172, 7.938, -15.188], [-3.414, 13.497, -15.171], [-3.509, 15.329, -15.168], [-4.439, 5.198, -15.158], [-4.542, 7.016, -15.158], [-1.476, 8.866, -13.771], [1.526, 8.876, -13.807], [-1.2, 3.321, -13.786], [0.158, 6.12, -13.772], [-3.297, 11.643, -13.733], [-6.41, 11.616, -13.703], [-5.104, 14.448, -13.683], [-4.613, 8.84, -13.663], [-2.851, 6.101, -13.651], [-0.154, 11.671, -13.648], [-7.828, 8.87, -13.656], [-6.069, 6.104, -13.62], [1.439, 5.035, -11.846], [-6.222, 8.135, -11.746], [2.894, 8.08, -11.759], [-2.533, 4.06, -11.713], [-1.905, 12.197, -11.641], [-2.76, 8.396, -11.634], [0.313, 9.69, -11.363], [-4.829, 10.73, -11.32], [-0.027, 2.376, -11.238], [-2.113, 6.228, -10.271], [-6.15, 6.08, -10.168], [2.206, 6.376, -9.773], [0.413, 10.268, -8.698], [-4.566, 10.454, -8.662], [0.457, 2.137, -8.684], [-0.089, 6.287, -8.575], [-4.112, 6.201, -8.572], [-3.961, 14.534, -8.451], [-2.082, 10.459, -9.383], [0.076, 12.42, -7.285], [-4.244, 8.308, -7.284], [-4.196, 12.449, -7.171], [0.021, 0.135, -7.319], [-0.004, 4.105, -7.335], [-0.015, 8.323, -7.202], [-2.039, 12.417, -5.943], [-6.264, 8.323, -5.897], [-6.282, 12.482, -5.889], [2.102, 8.313, -5.928], [-2.042, 4.14, -5.921], [-2.14, 8.343, -5.936], [-2.078, 10.389, -4.298], [-6.233, 6.233, -4.298], [-6.233, 10.389, -4.298], [2.078, 6.233, -4.298], [2.078, 10.389, -4.298], [-2.078, 6.233, -4.298], [0.0, 10.389, -2.695], [-4.156, 6.233, -2.695], [-4.156, 10.389, -2.695], [-4.156, 14.545, -2.695], [0.0, 2.078, -2.695], [0.0, 6.233, -2.695], [0.0, 12.467, -1.348], [-4.156, 8.311, -1.348], [-4.156, 12.467, -1.348], [0.0, 0.0, -1.348], [0.0, 4.156, -1.348], [0.0, 8.311, -1.348], [-2.078, 12.467, 0.0], [-6.233, 8.311, 0.0], [-6.233, 12.467, 0.0], [2.078, 8.311, 0.0], [-2.078, 4.156, 0.0], [-2.078, 8.311, 0.0], [-2.078, 10.389, 1.603], [-6.233, 6.233, 1.603], [-6.233, 10.389, 1.603], [2.078, 6.233, 1.603], [2.078, 10.389, 1.603], [-2.078, 6.233, 1.603], [0.0, 10.389, 3.206], [-4.156, 6.233, 3.206], [-4.156, 10.389, 3.206], [-4.156, 14.545, 3.206], [0.0, 2.078, 3.206], [0.0, 6.233, 3.206], [0.0, 12.467, 4.554], [-4.156, 8.311, 4.554], [-4.156, 12.467, 4.554], [0.0, 0.0, 4.554], [0.0, 4.156, 4.554], [0.0, 8.311, 4.554], [-2.066, 12.416, 5.863], [-6.233, 8.377, 5.851], [-6.218, 12.472, 5.983], [2.091, 8.287, 5.972], [-2.11, 4.056, 5.939], [-2.087, 8.368, 5.907], [-6.026, 6.252, 7.324], [-2.422, 6.225, 7.371], [-5.539, 10.379, 7.464], [2.831, 6.225, 7.487], [-2.689, 10.423, 7.536], [1.834, 10.299, 7.704], [-3.479, 14.356, 9.641], [-1.203, 6.495, 9.705], [-4.39, 6.266, 9.624], [0.067, 9.028, 9.827], [-6.346, 9.032, 9.864], [-1.686, 11.93, 9.854], [1.528, 6.205, 9.905], [-0.894, 0.918, 9.912], [-3.113, 8.845, 9.893], [-4.861, 11.91, 9.935], [-2.498, 3.74, 9.937], [-0.106, 10.913, 11.764], [-3.232, 10.875, 11.772], [1.62, 8.129, 11.782], [-6.347, 10.877, 11.837], [-5.016, 13.681, 11.851], [-4.664, 8.104, 11.839], [-7.765, 8.087, 11.846], [-1.511, 8.136, 11.873], [-1.834, 13.676, 11.863], [-1.161, 2.598, 11.882], [0.195, 5.352, 11.908], [-2.873, 5.389, 11.898], [-1.625, 9.981, 13.35], [-3.361, 12.734, 13.348], [-4.754, 9.965, 13.348], [0.108, 7.208, 13.376], [1.488, 9.977, 13.361], [-1.737, 11.814, 13.365], [-4.855, 11.809, 13.373], [-0.0, 9.064, 13.377], [1.826, 4.425, 13.38], [-4.4, 4.435, 13.37], [0.45, 1.64, 13.371], [-3.133, 9.056, 13.379], [3.203, 7.201, 13.386], [-3.03, 7.223, 13.393], [0.345, 3.498, 13.397], [1.711, 6.284, 13.405], [-2.783, 3.518, 13.395], [-6.254, 9.04, 13.389], [3.103, 9.042, 13.392], [-6.15, 7.199, 13.392], [-3.478, 14.576, 13.405], [-1.296, 4.44, 13.419], [-4.516, 6.284, 13.418], [-1.393, 6.292, 13.434], [-3.247, 10.896, 14.995], [-0.131, 10.9, 15.002], [-6.36, 10.888, 15.003], [-4.982, 13.658, 15.011], [-1.511, 8.138, 15.013], [-1.168, 2.579, 15.01], [1.6, 8.129, 15.013], [-4.638, 8.132, 15.012], [-1.865, 13.656, 15.017], [-7.754, 8.122, 15.013], [0.22, 5.355, 15.028], [-2.906, 5.359, 15.03], [-1.635, 9.978, 16.65], [0.097, 7.205, 16.654], [1.831, 4.428, 16.656], [-4.75, 9.973, 16.65], [-3.021, 7.208, 16.653], [-1.287, 4.433, 16.656], [0.446, 1.66, 16.653], [-6.136, 7.2, 16.652], [-4.407, 4.434, 16.655], [1.482, 9.976, 16.653], [3.215, 7.199, 16.654], [-3.367, 12.741, 16.652], [-1.748, 11.819, 16.647], [-0.015, 9.054, 16.653], [1.72, 6.277, 16.655], [-4.863, 11.815, 16.647], [-3.132, 9.052, 16.649], [-1.4, 6.283, 16.657], [0.334, 3.505, 16.65], [-6.248, 9.048, 16.652], [-4.52, 6.282, 16.654], [-2.785, 3.509, 16.651], [3.104, 9.048, 16.654], [-3.478, 14.586, 16.652], [-3.249, 10.898, 18.283], [-1.52, 8.132, 18.285], [0.216, 5.354, 18.285], [-6.36, 10.893, 18.288], [-4.635, 8.126, 18.288], [-2.907, 5.358, 18.289], [-1.17, 2.586, 18.283], [-7.746, 8.121, 18.288], [-1.865, 13.666, 18.289], [-0.135, 10.903, 18.285], [1.602, 8.127, 18.279], [-4.976, 13.662, 18.288], [-1.638, 9.983, 19.925], [0.095, 7.205, 19.912], [1.835, 4.429, 19.928], [-4.746, 9.97, 19.933], [-3.024, 7.206, 19.924], [-1.292, 4.438, 19.919], [0.449, 1.657, 19.923], [-6.132, 7.198, 19.934], [-4.41, 4.442, 19.93], [1.48, 9.979, 19.914], [3.22, 7.198, 19.923], [-3.362, 12.744, 19.939], [-1.75, 11.827, 19.931], [-0.017, 9.058, 19.918], [1.72, 6.276, 19.919], [-4.858, 11.817, 19.929], [-3.136, 9.055, 19.929], [-1.404, 6.282, 19.924], [0.336, 3.505, 19.914], [-6.243, 9.043, 19.93], [-4.521, 6.279, 19.935], [-2.789, 3.515, 19.922], [3.108, 9.047, 19.914], [-3.474, 14.583, 19.935]]}, "structure_relaxed_in_r2scan": {"lattice_angstrom": [[4.156, 8.311, 0.0], [-8.311, 8.311, 0.0], [0.008, -0.751, 38.393]], "species": ["Ta", "Ta", "Ta", "Ta", "Ta", "Ta", "Ta", "Ta", "Ta", "Ta", "Ta", "Ta", "B", "B", "B", "B", "B", "B", "B", "B", "B", "B", "B", "B", "B", "B", "B", "B", "B", "B", "B", "B", "B", "B", "B", "B", "Ta", "Ta", "Ta", "Ta", "Ta", "Ta", "Ta", "Ta", "Ta", "Ta", "Ta", "Ta", "As", "As", "As", "As", "As", "As", "In", "In", "In", "In", "In", "In", "As", "As", "As", "As", "As", "As", "In", "Al", "Al", "Al", "Al", "Al", "Al", "As", "As", "As", "As", "As", "As", "In", "In", "In", "In", "In", "In", "As", "As", "As", "As", "As", "As", "Al", "Al", "Al", "Al", "Al", "Al", "As", "As", "As", "As", "As", "As", "In", "In", "In", "In", "In", "In", "As", "As", "As", "As", "As", "As", "Al", "Al", "Al", "Al", "Al", "Al", "As", "As", "As", "As", "As", "As", "In", "In", "In", "In", "In", "In", "Al", "Al", "Al", "As", "As", "As", "As", "As", "As", "As", "As", "Ta", "Ta", "Ta", "Ta", "Ta", "Ta", "Ta", "Ta", "Ta", "Ta", "Ta", "Ta", "B", "B", "B", "B", "B", "B", "B", "B", "B", "B", "B", "B", "B", "B", "B", "B", "B", "B", "B", "B", "B", "B", "B", "B", "Ta", "Ta", "Ta", "Ta", "Ta", "Ta", "Ta", "Ta", "Ta", "Ta", "Ta", "Ta", "B", "B", "B", "B", "B", "B", "B", "B", "B", "B", "B", "B", "B", "B", "B", "B", "B", "B", "B", "B", "B", "B", "B", "B", "Ta", "Ta", "Ta", "Ta", "Ta", "Ta", "Ta", "Ta", "Ta", "Ta", "Ta", "Ta", "B", "B", "B", "B", "B", "B", "B", "B", "B", "B", "B", "B", "B", "B", "B", "B", "B", "B", "B", "B", "B", "B", "B", "B"], "cartesian_positions_angstrom": [[1.59, 8.861, -16.882], [-1.546, 8.893, -16.882], [-1.182, 3.318, -16.885], [-6.383, 11.633, -16.867], [0.19, 6.095, -16.858], [-0.151, 11.663, -16.859], [-3.269, 11.633, -16.866], [-7.766, 8.859, -16.855], [-4.642, 8.848, -16.844], [-2.941, 6.112, -16.828], [-4.992, 14.404, -16.822], [-6.037, 6.098, -16.807], [0.065, 7.939, -15.28], [-0.025, 9.839, -15.252], [-4.789, 10.694, -15.203], [-1.434, 7.055, -15.239], [0.441, 2.371, -15.225], [1.46, 10.725, -15.24], [-1.069, 1.475, -15.248], [0.316, 4.239, -15.244], [1.802, 5.158, -15.226], [-3.128, 9.79, -15.21], [-1.323, 5.168, -15.237], [1.704, 7.016, -15.232], [3.197, 7.936, -15.239], [-3.039, 7.947, -15.207], [-1.655, 10.731, -15.196], [-2.812, 4.271, -15.233], [-4.881, 12.546, -15.202], [-1.755, 12.568, -15.207], [-6.26, 9.77, -15.174], [-6.156, 7.935, -15.19], [-3.39, 13.472, -15.165], [-3.477, 15.32, -15.166], [-4.424, 5.194, -15.14], [-4.529, 7.016, -15.144], [-1.472, 8.856, -13.767], [1.554, 8.86, -13.799], [-1.203, 3.325, -13.798], [0.172, 6.085, -13.759], [-3.277, 11.638, -13.744], [-6.405, 11.637, -13.685], [-5.07, 14.441, -13.684], [-4.598, 8.829, -13.643], [-2.828, 6.079, -13.65], [-0.15, 11.687, -13.617], [-7.8, 8.843, -13.637], [-6.059, 6.099, -13.623], [1.55, 5.091, -11.835], [-6.183, 8.075, -11.74], [2.928, 8.059, -11.752], [-2.52, 4.09, -11.721], [-1.926, 12.176, -11.638], [-2.746, 8.44, -11.604], [0.306, 9.69, -11.4], [-4.909, 10.763, -11.332], [-0.008, 2.367, -11.276], [-2.129, 6.249, -10.279], [-6.18, 6.041, -10.145], [2.169, 6.433, -9.725], [0.368, 10.26, -8.71], [-4.546, 10.463, -8.66], [0.43, 2.14, -8.71], [-0.125, 6.291, -8.547], [-4.124, 6.2, -8.56], [-3.985, 14.537, -8.416], [-2.115, 10.367, -9.511], [0.05, 12.412, -7.294], [-4.257, 8.316, -7.284], [-4.203, 12.442, -7.165], [0.003, 0.147, -7.317], [-0.016, 4.099, -7.336], [-0.045, 8.333, -7.198], [-2.05, 12.424, -5.933], [-6.282, 8.327, -5.891], [-6.296, 12.482, -5.883], [2.078, 8.313, -5.921], [-2.062, 4.14, -5.919], [-2.16, 8.34, -5.923], [-2.078, 10.389, -4.298], [-6.233, 6.233, -4.298], [-6.233, 10.389, -4.298], [2.078, 6.233, -4.298], [2.078, 10.389, -4.298], [-2.078, 6.233, -4.298], [0.0, 10.389, -2.695], [-4.156, 6.233, -2.695], [-4.156, 10.389, -2.695], [-4.156, 14.545, -2.695], [0.0, 2.078, -2.695], [0.0, 6.233, -2.695], [0.0, 12.467, -1.348], [-4.156, 8.311, -1.348], [-4.156, 12.467, -1.348], [0.0, 0.0, -1.348], [0.0, 4.156, -1.348], [0.0, 8.311, -1.348], [-2.078, 12.467, 0.0], [-6.233, 8.311, 0.0], [-6.233, 12.467, 0.0], [2.078, 8.311, 0.0], [-2.078, 4.156, 0.0], [-2.078, 8.311, 0.0], [-2.078, 10.389, 1.603], [-6.233, 6.233, 1.603], [-6.233, 10.389, 1.603], [2.078, 6.233, 1.603], [2.078, 10.389, 1.603], [-2.078, 6.233, 1.603], [0.0, 10.389, 3.206], [-4.156, 6.233, 3.206], [-4.156, 10.389, 3.206], [-4.156, 14.545, 3.206], [0.0, 2.078, 3.206], [0.0, 6.233, 3.206], [0.0, 12.467, 4.554], [-4.156, 8.311, 4.554], [-4.156, 12.467, 4.554], [0.0, 0.0, 4.554], [0.0, 4.156, 4.554], [0.0, 8.311, 4.554], [-2.054, 12.473, 5.868], [-6.229, 8.388, 5.858], [-6.221, 12.505, 5.987], [2.084, 8.26, 5.947], [-2.098, 4.099, 5.932], [-2.073, 8.36, 5.876], [-5.954, 6.289, 7.369], [-2.31, 6.261, 7.416], [-5.463, 10.401, 7.434], [2.885, 6.243, 7.536], [-2.63, 10.426, 7.486], [1.877, 10.309, 7.63], [-3.372, 14.605, 9.638], [-1.107, 6.455, 9.736], [-4.373, 6.282, 9.633], [0.003, 9.046, 9.875], [-6.29, 8.986, 9.883], [-1.7, 11.895, 9.891], [1.553, 6.174, 9.946], [-0.981, 0.896, 9.941], [-3.108, 8.865, 9.92], [-4.908, 11.897, 9.961], [-2.559, 3.673, 9.958], [-0.147, 10.91, 11.786], [-3.262, 10.879, 11.794], [1.58, 8.117, 11.8], [-6.38, 10.868, 11.858], [-5.022, 13.657, 11.855], [-4.653, 8.089, 11.859], [-7.77, 8.116, 11.856], [-1.531, 8.124, 11.9], [-1.84, 13.645, 11.881], [-1.172, 2.599, 11.876], [0.213, 5.326, 11.954], [-2.871, 5.347, 11.913], [-1.644, 9.962, 13.365], [-3.375, 12.72, 13.366], [-4.778, 9.957, 13.35], [0.092, 7.192, 13.388], [1.47, 9.971, 13.362], [-1.757, 11.809, 13.372], [-4.871, 11.803, 13.378], [-0.015, 9.052, 13.401], [1.823, 4.41, 13.399], [-4.42, 4.422, 13.389], [0.427, 1.628, 13.385], [-3.14, 9.038, 13.403], [3.187, 7.197, 13.376], [-3.036, 7.193, 13.393], [0.338, 3.485, 13.406], [1.706, 6.269, 13.412], [-2.8, 3.507, 13.4], [-6.264, 9.031, 13.399], [3.091, 9.032, 13.399], [-6.163, 7.186, 13.379], [-3.483, 14.566, 13.394], [-1.312, 4.424, 13.436], [-4.52, 6.262, 13.412], [-1.401, 6.273, 13.43], [-3.256, 10.878, 14.994], [-0.145, 10.891, 15.013], [-6.366, 10.875, 15.019], [-4.986, 13.649, 15.03], [-1.52, 8.114, 15.045], [-1.183, 2.564, 15.031], [1.583, 8.121, 15.029], [-4.655, 8.121, 15.046], [-1.881, 13.65, 15.039], [-7.773, 8.108, 15.053], [0.208, 5.342, 15.06], [-2.916, 5.349, 15.066], [-1.649, 9.965, 16.642], [0.085, 7.192, 16.659], [1.821, 4.414, 16.664], [-4.762, 9.96, 16.644], [-3.038, 7.197, 16.659], [-1.305, 4.419, 16.67], [0.429, 1.644, 16.653], [-6.15, 7.182, 16.658], [-4.425, 4.426, 16.663], [1.469, 9.964, 16.646], [3.202, 7.183, 16.661], [-3.378, 12.724, 16.655], [-1.762, 11.814, 16.644], [-0.024, 9.045, 16.65], [1.711, 6.267, 16.651], [-4.869, 11.806, 16.641], [-3.144, 9.046, 16.646], [-1.414, 6.276, 16.655], [0.325, 3.494, 16.647], [-6.256, 9.034, 16.649], [-4.531, 6.267, 16.653], [-2.798, 3.499, 16.648], [3.097, 9.034, 16.641], [-3.487, 14.573, 16.649], [-3.26, 10.884, 18.274], [-1.528, 8.119, 18.279], [0.202, 5.35, 18.278], [-6.373, 10.886, 18.271], [-4.649, 8.116, 18.284], [-2.925, 5.351, 18.294], [-1.176, 2.566, 18.273], [-7.764, 8.112, 18.287], [-1.877, 13.656, 18.289], [-0.14, 10.89, 18.277], [1.586, 8.116, 18.271], [-4.986, 13.644, 18.292], [-1.651, 9.971, 19.915], [0.082, 7.193, 19.898], [1.821, 4.413, 19.918], [-4.761, 9.956, 19.919], [-3.042, 7.195, 19.92], [-1.304, 4.425, 19.908], [0.435, 1.647, 19.919], [-6.147, 7.185, 19.924], [-4.422, 4.431, 19.929], [1.465, 9.969, 19.904], [3.207, 7.183, 19.916], [-3.376, 12.732, 19.929], [-1.757, 11.818, 19.911], [-0.025, 9.047, 19.913], [1.715, 6.262, 19.911], [-4.866, 11.805, 19.917], [-3.145, 9.047, 19.91], [-1.412, 6.273, 19.921], [0.329, 3.496, 19.901], [-6.251, 9.032, 19.929], [-4.532, 6.268, 19.928], [-2.796, 3.508, 19.91], [3.1, 9.036, 19.9], [-3.484, 14.575, 19.928]]}}], "notes_on_the_results": {"notes": ["in cell 1 the two interfaces together are rich in the semiconductor's anions, as the search could choose among a face's endings and add atoms; a real contact with fewer to draw on could have another barrier", "the search could add or remove atoms at the chemical potentials given, as if from a reservoir, and the interface energy includes what that gained; had the two crystals been their only source, with pure elements left over or the alloy's proportions shifted, the same cells would give 2.10 J/m², or less if those elements reacted in turn", "along (001) this ordered alloy is a stack of pure planes, and the search tried only three of each face's four endings, so which parent compound's layer meets the contact, and a surplus of up to a plane, may come from that limit or from only a slight preference"]}, "run_times": ["structure search with the learned potential PET-MAD, 7 runs (122 to 266 atoms): 616 to 1,316 s each on 16 vCPUs (AMD EPYC).", "r²SCAN relaxation in our DFT code, 2 runs (252 to 266 atoms): 236 to 307 s each on 60 vCPUs (Intel Xeon).", "r²SCAN single point in our DFT code (266 atoms): 403 s on 60 vCPUs (AMD EPYC).", "r²SCAN relaxation in our DFT code (245 atoms): 629 s on 16 vCPUs (AMD EPYC).", "r²SCAN single point in our DFT code, 2 runs (245 to 252 atoms): 197 to 255 s each on 60 vCPUs (AMD EPYC, Intel Xeon)."]}